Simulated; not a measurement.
{"formula": "Na3Ni2RuO6", "space_group": "C2/m", "property": "band gap and magnetic moments under pressure", "method": {"name": "r²SCAN+U (U = 2.4 eV on Ni), from cells of slightly less and more volume with the shape and atoms relaxed, at 0 K", "program": "dft", "known_error": "In our tests of r²SCAN on nine mostly stiff crystals without moments, the gap's dE/d ln V was on average 1.0 eV from the measured one and its dE/dP 7 meV per GPa, though a soft crystal's error per GPa can be many times that, and those tests say nothing of a magnet's slopes."}, "notes": ["The remaining notes are on the crystal's structure and ground state.", "r²SCAN+U can choose the wrong magnetic order, or give one to a crystal that really has none."], "caution": "The crystal's structure or ground state is in some doubt; see the notes after the results.", "structure": {"cell": {"a": 5.261, "b": 9.111, "c": 5.539, "beta": 108.49}, "sites": [["Na", "2a", 0, 0, 0], ["Na", "4g", 0, 0.3277, 0], ["Ni", "4h", 0, 0.1664, 0.5], ["Ru", "2d", 0, 0.5, 0.5], ["O", "4i", 0.2518, 0, 0.7029], ["O", "8j", 0.2262, 0.3416, 0.7032]], "relaxed_in": "r²SCAN+U (U = 2.4 eV on Ni)", "starting_structure": "a calculated one from the Open Quantum Materials Database"}, "values": {"gap_slope_with_pressure_meV_per_GPa": -10.6, "gap_slope_with_log_volume_eV": 1.28, "least_direct_gap_slope_with_log_volume_eV": 1.06, "log_moment_slope_with_log_volume": 0.21, "hydrostatic_bulk_modulus_GPa": 121}, "ground_state": {"method": "r²SCAN+U", "program": "dft", "energy_above_hull_meV_per_atom": 0, "band_gap_eV": 0.93, "magnetic_order": "antiferromagnetic", "kind_of_order_is_decided_in_this_method": false}, "notes_on_the_results": {"notes": ["With 2% less and more volume (steps of 0.02 in ln V), and the shape and atoms relaxed, in the same magnetic order, the pressure changes by +2.52 and −2.30 GPa, which is a bulk modulus of 121 GPa. Each 1% of volume changes a by 0.28%, b by 0.28% and c by 0.44%, and the angles too.", "The r²SCAN+U gap changes by −26 meV when squeezed and by +25 meV when stretched, so dE/d ln V is 1.28 eV and dE/dP is −10.6 meV per GPa.", "The least direct gap changes by −22 meV when squeezed and by +21 meV when stretched, so its dE/d ln V is 1.06 eV and its dE/dP is −8.8 meV per GPa.", "The integral of the spin density's size, which is 0.50 μB per atom, changes by −0.44% when squeezed and by +0.42% when stretched, so d ln m/d ln V is 0.21.", "The remaining notes are on the crystal's structure and ground state.", "The magnetic order is undecided, since the lowest states are too close to rank with confidence.", "The crystal has moments on Ru, which has no U, and in our tests on such compounds the gap in r²SCAN+U was typically a third of HSE06's.", "The ground state leaves out spin–orbit coupling, which is strong on Ru, and can change or remove the moments, and with them the order and any gap."]}, "run_times": {"this_property": ["r²SCAN+U relaxation in a fixed cell, 7 runs (24 atoms, 144 k-points, spin-polarised): from 46 s (1 step) to 82 s (4 steps) on 16 vCPUs, summing to 6.9 min.", "r²SCAN+U single point with band energies, 3 runs (24 atoms, 144 k-points, spin-polarised): from 29 s to 37 s (both of those: bands at 46 k-points) on 16 vCPUs (Intel Xeon), summing to 1.7 min.", "Together these used 2.3 vCPU-hours."]}}